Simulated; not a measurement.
{"material": "LaAl₀.₂₅Sc₀.₇₅O₃/CaZrO₃ on CaZrO₃(001)", "family": "junctions of perovskite oxides", "design": {"substrate": "CaZrO3", "face": "001", "first": "LaAl0.25Sc0.75O3", "second": "CaZrO3"}, "junction": "LaAl₀.₂₅Sc₀.₇₅O₃/CaZrO₃ on CaZrO₃(001)", "structure": "perovskite", "substrate": "CaZrO₃", "face": "(001)", "method": {"program": "dft", "version": "0.2.0 for most permittivities and relaxations of superlattices", "settings": "PAW at 520 eV. Each layer is relaxed in r²SCAN as a strained bulk crystal. Its band edges are those of a dielectric-dependent hybrid, which is PBE0 with its share of exact exchange set once to the inverse of the layer's electronic permittivity in r²SCAN. r²SCAN adds the shifts from a finer k-mesh and from spin–orbit coupling. The potentials at the atoms of an r²SCAN superlattice line up the two layers, whose middles are held while the interfaces relax, and the barriers are the mean of its two interfaces'."}, "check_against_measurements": {"summary": "The barrier for holes was compared with five measured junctions (Schafranek et al., 2011; Treske et al., 2015; Baniecki et al., 2017; Kim et al., 2019; Hoffmann et al., 2026), which are too few for a verdict. Two of the five are photoemission values that their authors think 0.3 and 0.4 eV too small, and two more junctions were left out since laboratories disagree. Its mean error was 0.58 eV in a value, more than the measured values' mean size of 0.34 eV, and 0.43 eV in a change between two junctions, which beats predicting no change (0.73 eV) only through one of the five. Two barriers calculated as 1.1 eV were measured as 0.16 and 0.30 eV, and one calculated as −0.54 eV as 0.15 eV. HSE06, which hadn't been chosen beforehand, did better on the same five, with 0.37 eV in a value and 0.16 eV in a change. The barrier for electrons did worse than predicting no change, with a mean error of 1.2 eV on six junctions, whose values were derived from valence offsets and gaps, or from tunnelling fits that their authors call underestimates (Kim et al., 2017 and 2019; Cho et al., 2021). Alloys and the gaps are unchecked.", "properties": {"barrier for holes": {"bar": "missed, with too few cases, an error in a change of 0.43 eV, against a bar of 0.35 and 0.73 for predicting no change, and an error in a value of 0.58 eV, against a bar of 0.17", "least_change_taken_as_resolved": "0.75 eV"}}, "failed": {"barrier for electrons": "an error in a change of 0.83 eV, against a bar of 0.13 and 0.27 for predicting no change"}}, "warnings": "An alloy is one small ordered cell, the interfaces are undoped, and the atoms don't vibrate. Whether a layer could be grown, or would relax its strain, separate or take another structure, is untested. Each bulk layer keeps a centre of inversion, so a ferroelectric is calculated unpolarised. The superlattice's free planes can polarise. In five junctions with a titanate, barring their moves in the plane changed the r²SCAN line-up by up to 0.05 eV. Relaxed in the DFT code's r²SCAN, eleven alloys' lattice constants lay from 0.1% below to 0.8% above the interpolated ones, so an alloy's strains can be out by that much. Two B cations in equal amounts are in rock-salt order, whose gap may be far from a random alloy's. The layers share an AO plane at one interface and a BO₂ plane at the other, and the barriers are the mean of the two. Those planes leave no charge even where the cations' valences differ, so any electron gas is left out.", "definitions": "The barrier for electrons is the second layer's conduction edge less the first's, and that for holes is the first's valence edge less the second's. Of the four methods, the last is the result, and the only one that the check against measurements speaks of. The substrate only sets the lattice in the plane. Strain is positive under tension, against a lattice that in an alloy is interpolated linearly between calculated ones.", "barriers_from_the_first_layer_into_the_second_eV": {"r²SCAN": {"electrons": -0.449, "holes": 0.425}, "HSE06": {"electrons": -0.726, "holes": 0.443}, "dielectric-dependent hybrid": {"electrons": -0.641, "holes": 0.541}, "that hybrid with spin–orbit coupling": {"electrons": -0.65, "holes": 0.538}}, "calculated_alignment": "staggered (type II)", "layers": [{"material": "LaAl₀.₂₅Sc₀.₇₅O₃", "is_an_ordered_model_of_an_alloy": true, "strains_along_the_cell_vectors_in_the_plane_percent": [0.55, 0.55], "principal_strains_in_the_plane_percent": [0.55, 0.55], "strain_along_the_growth_percent": -0.21, "mean_bonds_A": {"Al–O": 1.96, "Sc–O": 2.093}, "mean_B_O_B_angles_degrees": {"in the plane": 153.0, "across the plane": 151.6}, "electronic_permittivity_r2scan": 4.58, "share_of_exact_exchange": 0.218, "orbitals_of_the_edges_r2scan": {"valence": {"O 2p": 0.974, "La 5p": 0.009, "La 5d": 0.009}, "conduction": {"O 2p": 0.033, "Sc 3d": 0.549, "La 5d": 0.132, "La 4f": 0.284}}, "gap_eV": {"r²SCAN": 4.521, "HSE06": 5.843, "dielectric-dependent hybrid": 6.269, "that hybrid with spin–orbit coupling": 6.267}, "structure_before_relaxing_A": {"symbols": ["O", "O", "O", "O", "O", "O", "O", "O", "O", "O", "O", "O", "Al", "Sc", "Sc", "Sc", "La", "La", "La", "La"], "cell": [[5.671, 0.0, 0.0], [0.0, 5.671, 0.0], [0.0, 0.0, 7.950808]], "positions": [[1.275975, 1.559525, -0.198749], [4.111475, 1.275975, 0.198749], [1.559525, 4.395025, -0.198749], [4.395025, 4.111475, 0.198749], [0.28358, 0.0, 1.987702], [2.55192, 2.8355, 1.987702], [1.275975, 1.559525, 4.174153], [4.111475, 1.275975, 3.776655], [1.559525, 4.395025, 4.174153], [4.395025, 4.111475, 3.776655], [-0.28358, 0.0, 5.963106], [3.11908, 2.8355, 5.963106], [0.0, 0.0, 0.0], [2.8355, 2.8355, 0.0], [0.0, 0.0, 3.975404], [2.8355, 2.8355, 3.975404], [2.8355, 0.0, 1.987702], [0.0, 2.8355, 1.987702], [2.8355, 0.0, 5.963106], [0.0, 2.8355, 5.963106]]}, "structure_after_relaxing_A": {"symbols": ["O", "O", "O", "O", "O", "O", "O", "O", "O", "O", "O", "O", "Al", "Sc", "Sc", "Sc", "La", "La", "La", "La"], "cell": [[5.671, 0.0, 0.0], [0.0, 5.671, 0.0], [0.014872, -0.001271, 7.960134]], "positions": [[1.215811, 1.523448, 7.617922], [4.1651, 1.201202, 0.348338], [1.520772, 4.468527, 7.611796], [4.470062, 4.146281, 0.342212], [0.478732, 0.112606, 1.888625], [2.339089, 2.974857, 1.97935], [1.13719, 1.704287, 4.341319], [3.97697, 1.124766, 3.595049], [1.708903, 4.544964, 4.365085], [4.548683, 3.965442, 3.618815], [5.20714, -0.113877, 6.071509], [3.346783, 2.694872, 5.980784], [0.0, -0.0, -0.0], [2.8355, 2.8355, -0.0], [0.007436, -0.000635, 3.980067], [2.842936, 2.834865, 3.980067], [2.877407, -0.180261, 1.94266], [-0.031713, 2.631371, 1.94241], [2.808465, 0.17899, 6.017474], [0.046585, 3.038358, 6.017724]]}}, {"material": "CaZrO₃", "is_an_ordered_model_of_an_alloy": false, "strains_along_the_cell_vectors_in_the_plane_percent": [0.0, 0.0], "principal_strains_in_the_plane_percent": [-0.0, -0.0], "strain_along_the_growth_percent": -0.02, "mean_bonds_A": {"Zr–O": 2.099}, "mean_B_O_B_angles_degrees": {"in the plane": 146.1, "across the plane": 144.3}, "electronic_permittivity_r2scan": 4.26, "share_of_exact_exchange": 0.235, "orbitals_of_the_edges_r2scan": {"valence": {"O 2p": 0.99, "Zr 4p": 0.01}, "conduction": {"O 2p": 0.031, "Zr 4d": 0.968}}, "gap_eV": {"r²SCAN": 4.497, "HSE06": 5.56, "dielectric-dependent hybrid": 6.168, "that hybrid with spin–orbit coupling": 6.155}, "structure_before_relaxing_A": {"symbols": ["O", "O", "O", "O", "O", "O", "O", "O", "O", "O", "O", "O", "Zr", "Zr", "Zr", "Zr", "Ca", "Ca", "Ca", "Ca"], "cell": [[5.671, 0.0, 0.0], [0.0, 5.671, 0.0], [0.0, 0.0, 8.02]], "positions": [[1.275975, 1.559525, -0.2005], [4.111475, 1.275975, 0.2005], [1.559525, 4.395025, -0.2005], [4.395025, 4.111475, 0.2005], [0.28355, 0.0, 2.005], [2.55195, 2.8355, 2.005], [1.275975, 1.559525, 4.2105], [4.111475, 1.275975, 3.8095], [1.559525, 4.395025, 4.2105], [4.395025, 4.111475, 3.8095], [-0.28355, 0.0, 6.015], [3.11905, 2.8355, 6.015], [0.0, 0.0, 0.0], [2.8355, 2.8355, 0.0], [0.0, 0.0, 4.01], [2.8355, 2.8355, 4.01], [2.8355, 0.0, 2.005], [0.0, 2.8355, 2.005], [2.8355, 0.0, 6.015], [0.0, 2.8355, 6.015]]}, "structure_after_relaxing_A": {"symbols": ["O", "O", "O", "O", "O", "O", "O", "O", "O", "O", "O", "O", "Zr", "Zr", "Zr", "Zr", "Ca", "Ca", "Ca", "Ca"], "cell": [[5.671, 0.0, 0.0], [0.0, 5.671, 0.0], [0.0, 0.0, 8.018091]], "positions": [[1.128148, 1.7058, 7.564826], [3.963648, 1.1297, 0.453265], [1.707352, 4.5413, 7.564826], [4.542852, 3.9652, 0.453265], [0.603674, 0.229431, 2.004523], [2.231826, 3.064931, 2.004523], [1.128148, 1.7058, 4.46231], [3.963648, 1.1297, 3.555781], [1.707352, 4.5413, 4.46231], [4.542852, 3.9652, 3.555781], [5.067326, -0.229431, 6.013568], [3.439174, 2.606069, 6.013568], [0.0, 0.0, -0.0], [2.8355, 2.8355, -0.0], [0.0, 0.0, 4.009045], [2.8355, 2.8355, 4.009045], [2.89674, -0.261351, 2.004523], [-0.06124, 2.574149, 2.004523], [2.77426, 0.261351, 6.013568], [0.06124, 3.096851, 6.013568]]}}], "superlattice": {"thicknesses_A": {"CaZrO₃": 22.0, "LaAl₀.₂₅Sc₀.₇₅O₃": 25.9}, "atoms_held": [1, 3, 6, 8, 11, 14, 17, 20, 23, 26, 29, 31, 34, 36, 39, 42, 45, 48, 51, 53, 56, 59, 63, 66, 70, 73, 76, 79, 82, 85, 89, 92, 95, 98, 102, 105, 108, 111, 115, 118], "structure_before_relaxing_A": {"symbols": ["O", "O", "O", "O", "O", "O", "O", "O", "O", "O", "O", "O", "O", "O", "O", "O", "O", "O", "O", "O", "O", "O", "O", "O", "O", "O", "O", "O", "O", "O", "O", "O", "O", "Zr", "Zr", "Zr", "Zr", "Zr", "Zr", "Zr", "Zr", "Zr", "Zr", "Zr", "Ca", "Ca", "Ca", "Ca", "Ca", "Ca", "Ca", "Ca", "Ca", "Ca", "Ca", "O", "O", "O", "O", "O", "O", "O", "O", "O", "O", "O", "O", "O", "O", "O", "O", "O", "O", "O", "O", "O", "O", "O", "O", "O", "O", "O", "O", "O", "O", "O", "O", "O", "O", "O", "O", "O", "O", "O", "Al", "Al", "Al", "Sc", "Sc", "Sc", "Sc", "Sc", "Sc", "Sc", "Sc", "Sc", "Sc", "La", "La", "La", "La", "La", "La", "La", "La", "La", "La", "La", "La", "La"], "cell": [[5.671, 0.0, 0.0], [0.0, 5.671, 0.0], [0.048334, -0.004131, 47.920186]], "positions": [[1.176482, 1.701669, 47.466921], [1.128148, 1.7058, 7.564826], [1.128148, 1.7058, 15.582917], [3.963648, 1.1297, 8.471356], [3.963648, 1.1297, 16.489447], [1.755686, 4.537169, 47.466921], [1.707352, 4.5413, 7.564826], [1.707352, 4.5413, 15.582917], [4.542852, 3.9652, 8.471356], [4.542852, 3.9652, 16.489447], [0.603674, 0.229431, 2.004523], [0.603674, 0.229431, 10.022614], [0.603674, 0.229431, 18.040705], [2.231826, 3.064931, 2.004523], [2.231826, 3.064931, 10.022614], [2.231826, 3.064931, 18.040705], [1.128148, 1.7058, 4.46231], [1.128148, 1.7058, 12.480401], [1.128148, 1.7058, 20.498492], [3.963648, 1.1297, 3.555781], [3.963648, 1.1297, 11.573872], [3.963648, 1.1297, 19.591963], [1.707352, 4.5413, 4.46231], [1.707352, 4.5413, 12.480401], [1.707352, 4.5413, 20.498492], [4.542852, 3.9652, 3.555781], [4.542852, 3.9652, 11.573872], [4.542852, 3.9652, 19.591963], [5.067326, 5.441569, 6.013568], [5.067326, 5.441569, 14.031659], [3.439174, 2.606069, 6.013568], [3.439174, 2.606069, 14.031659], [3.439174, 2.606069, 22.04975], [0.0, 0.0, 0.0], [5.671, 0.0, 8.018091], [5.671, 0.0, 16.036182], [2.8355, 2.8355, 8.018091], [2.8355, 2.8355, 16.036182], [5.671, 0.0, 4.009045], [5.671, 0.0, 12.027136], [5.671, 0.0, 20.045227], [2.8355, 2.8355, 4.009045], [2.8355, 2.8355, 12.027136], [2.8355, 2.8355, 20.045227], [2.89674, 5.409649, 2.004523], [2.89674, 5.409649, 10.022614], [2.89674, 5.409649, 18.040705], [5.60976, 2.574149, 2.004523], [5.60976, 2.574149, 10.022614], [5.60976, 2.574149, 18.040705], [2.77426, 0.261351, 6.013568], [2.77426, 0.261351, 14.031659], [0.06124, 3.096851, 6.013568], [0.06124, 3.096851, 14.031659], [0.06124, 3.096851, 22.04975], [1.204657, 1.524401, 23.697572], [1.219529, 1.52313, 31.657706], [1.234401, 1.521859, 39.61784], [4.168818, 1.200884, 24.388122], [4.18369, 1.199613, 32.348256], [4.198562, 1.198342, 40.30839], [4.1651, 1.201202, 0.348338], [1.509618, 4.46948, 23.691446], [1.52449, 4.468209, 31.65158], [1.539362, 4.466938, 39.611714], [4.47378, 4.145963, 24.381996], [4.488652, 4.144692, 32.34213], [4.503524, 4.143421, 40.302264], [4.470062, 4.146281, 0.342212], [0.48245, 0.112288, 25.928409], [0.497322, 0.111017, 33.888543], [0.512194, 0.109746, 41.848677], [2.342807, 2.974539, 26.019134], [2.357679, 2.973268, 33.979268], [2.372551, 2.971997, 41.939402], [1.140908, 1.703969, 28.381103], [1.15578, 1.702698, 36.341237], [1.170652, 1.701427, 44.301371], [3.980688, 1.124448, 27.634833], [3.99556, 1.123177, 35.594967], [4.010432, 1.121906, 43.555101], [1.712621, 4.544646, 28.404869], [1.727493, 4.543375, 36.365003], [1.742365, 4.542104, 44.325137], [4.552401, 3.965124, 27.658599], [4.567273, 3.963853, 35.618733], [4.582145, 3.962582, 43.578867], [5.195986, 5.558076, 22.151159], [5.210858, 5.556805, 30.111293], [5.22573, 5.555534, 38.071427], [5.240602, 5.554263, 46.031561], [3.350501, 2.694554, 30.020568], [3.365373, 2.693283, 37.980702], [3.380245, 2.692012, 45.940836], [5.674718, -0.000318, 24.039784], [5.68959, -0.001589, 31.999918], [5.704462, -0.00286, 39.960052], [2.839218, 2.835182, 24.039784], [2.85409, 2.833911, 31.999918], [2.868962, 2.83264, 39.960052], [2.8355, 2.8355, 0.0], [5.682154, -0.000953, 28.019851], [5.697026, -0.002224, 35.979985], [5.711898, -0.003495, 43.940119], [2.846654, 2.834547, 28.019851], [2.861526, 2.833276, 35.979985], [2.876398, 2.832005, 43.940119], [2.881125, 5.490421, 25.982444], [2.895997, 5.48915, 33.942578], [2.910869, 5.487879, 41.902712], [5.643005, 2.631053, 25.982194], [5.657877, 2.629782, 33.942328], [5.672749, 2.628511, 41.902462], [2.797311, 0.179943, 22.097124], [2.812183, 0.178672, 30.057258], [2.827055, 0.177401, 38.017392], [2.841927, 0.17613, 45.977526], [0.050303, 3.03804, 30.057508], [0.065175, 3.036769, 38.017642], [0.080047, 3.035498, 45.977776]]}, "structure_after_relaxing_A": {"symbols": ["O", "O", "O", "O", "O", "O", "O", "O", "O", "O", "O", "O", "O", "O", "O", "O", "O", "O", "O", "O", "O", "O", "O", "O", "O", "O", "O", "O", "O", "O", "O", "O", "O", "Zr", "Zr", "Zr", "Zr", "Zr", "Zr", "Zr", "Zr", "Zr", "Zr", "Zr", "Ca", "Ca", "Ca", "Ca", "Ca", "Ca", "Ca", "Ca", "Ca", "Ca", "Ca", "O", "O", "O", "O", "O", "O", "O", "O", "O", "O", "O", "O", "O", "O", "O", "O", "O", "O", "O", "O", "O", "O", "O", "O", "O", "O", "O", "O", "O", "O", "O", "O", "O", "O", "O", "O", "O", "O", "O", "Al", "Al", "Al", "Sc", "Sc", "Sc", "Sc", "Sc", "Sc", "Sc", "Sc", "Sc", "Sc", "La", "La", "La", "La", "La", "La", "La", "La", "La", "La", "La", "La", "La"], "cell": [[5.671, 0.0, 0.0], [0.0, 5.671, 0.0], [0.048334, -0.004131, 47.920186]], "positions": [[1.220962, 1.625999, 47.47499], [1.128148, 1.7058, 7.564826], [1.128448, 1.707448, 15.580083], [3.963648, 1.1297, 8.471356], [3.964649, 1.136988, 16.506812], [1.696806, 4.473022, 47.481036], [1.707352, 4.5413, 7.564826], [1.707008, 4.546989, 15.592336], [4.542852, 3.9652, 8.471356], [4.541639, 3.96966, 16.493023], [0.620327, 0.246196, 2.050673], [0.603674, 0.229431, 10.022614], [0.594203, 0.250928, 18.055377], [2.213632, 3.083078, 2.054542], [2.231826, 3.064931, 10.022614], [2.220896, 3.060143, 18.032005], [1.12426, 1.707641, 4.496147], [1.128148, 1.7058, 12.480401], [1.110622, 1.734606, 20.531282], [3.966042, 1.138685, 3.565141], [3.963648, 1.1297, 11.573872], [3.939094, 1.109192, 19.655671], [1.694397, 4.544464, 4.497417], [1.707352, 4.5413, 12.480401], [1.752041, 4.590887, 20.435312], [4.534296, 3.98217, 3.56847], [4.542852, 3.9652, 11.573872], [4.525064, 3.991373, 19.58885], [5.05048, 5.441674, 6.030026], [5.067326, 5.441569, 14.031659], [3.445467, 2.60485, 6.027421], [3.439174, 2.606069, 14.031659], [3.38544, 2.702277, 22.020647], [-0.011385, -0.020906, 0.108535], [5.671, -0.0, 8.018091], [5.670012, 0.005826, 16.043521], [2.8355, 2.8355, 8.018091], [2.835966, 2.837374, 16.031785], [5.663966, 0.007932, 4.049481], [5.671, 0.0, 12.027136], [5.672324, -0.002643, 20.0718], [2.823513, 2.840586, 4.016023], [2.8355, 2.8355, 12.027136], [2.822148, 2.827318, 20.030475], [2.897797, 5.395353, 2.032716], [2.89674, 5.409649, 10.022614], [2.890969, 5.404313, 18.055609], [5.608976, 2.591288, 2.043769], [5.60976, 2.574149, 10.022614], [5.607739, 2.585392, 18.04538], [2.767155, 0.271621, 6.027722], [2.77426, 0.261351, 14.031659], [0.057365, 3.101043, 6.030582], [0.06124, 3.096851, 14.031659], [0.030292, 3.039897, 22.26255], [1.207418, 1.512756, 23.698605], [1.219529, 1.52313, 31.657706], [1.237325, 1.519686, 39.609172], [4.15498, 1.172998, 24.352823], [4.18369, 1.199613, 32.348256], [4.201323, 1.200306, 40.292836], [3.951112, 1.080495, 0.425408], [1.520683, 4.468816, 23.712158], [1.52449, 4.468209, 31.65158], [1.536865, 4.462047, 39.604103], [4.472828, 4.142328, 24.37073], [4.488652, 4.144692, 32.34213], [4.498903, 4.145834, 40.28739], [4.56723, 3.927332, 0.432627], [0.474498, 0.109199, 25.926739], [0.497322, 0.111017, 33.888543], [0.514616, 0.103622, 41.815335], [2.355688, 2.960883, 26.005435], [2.357679, 2.973268, 33.979268], [2.371037, 2.969378, 41.926959], [1.14578, 1.697605, 28.378615], [1.15578, 1.702698, 36.341237], [1.198982, 1.67237, 44.275154], [3.98016, 1.114169, 27.637196], [3.99556, 1.123177, 35.594967], [4.032477, 1.142133, 43.508055], [1.720018, 4.541569, 28.394522], [1.727493, 4.543375, 36.365003], [1.726636, 4.525924, 44.288597], [4.561309, 3.953349, 27.650657], [4.567273, 3.963853, 35.618733], [4.571532, 3.971036, 43.52156], [5.215699, 5.499742, 22.117203], [5.212112, 5.552522, 30.109278], [5.22573, 5.555534, 38.071427], [5.189955, 5.520573, 45.939613], [3.351097, 2.693173, 30.01845], [3.365373, 2.693283, 37.980702], [3.41931, 2.670103, 45.949639], [5.683959, -0.017655, 24.036424], [5.68959, -0.001589, 31.999918], [5.704329, -0.003082, 39.94209], [2.832371, 2.838433, 24.013612], [2.85409, 2.833911, 31.999918], [2.868463, 2.831825, 39.95208], [2.831074, 2.817771, 0.103972], [5.683521, -0.005535, 28.01447], [5.697026, -0.002224, 35.979985], [5.713298, -0.009396, 43.869167], [2.851403, 2.827653, 28.012116], [2.861526, 2.833276, 35.979985], [2.890244, 2.840584, 43.931437], [2.881166, 5.479828, 25.989812], [2.895997, 5.48915, 33.942578], [2.914148, 5.487828, 41.87895], [5.648196, 2.624214, 25.95378], [5.657877, 2.629782, 33.942328], [5.676662, 2.632213, 41.869335], [2.802798, 0.17927, 22.206896], [2.812582, 0.177387, 30.053025], [2.827055, 0.177401, 38.017392], [2.825557, 0.226531, 45.919777], [0.052135, 3.035126, 30.049996], [0.065175, 3.036769, 38.017642], [0.089139, 3.036603, 45.908268]]}}, "run_times": ["r²SCAN relaxation of a strained layer in the DFT code, 4 runs (20 atoms): 23 to 126 s each on 16 vCPUs (AMD EPYC, Intel Xeon).", "r²SCAN bands and permittivity of a strained layer in the DFT code, 2 runs (20 atoms): 83 to 131 s each on 16 vCPUs (AMD EPYC, Intel Xeon).", "r²SCAN, HSE06, dielectric-dependent hybrid and spin–orbit levels of a strained layer in the DFT code, 2 runs (20 atoms): 105 to 378 s each on 16 vCPUs (AMD EPYC, Intel Xeon).", "r²SCAN relaxation of the superlattice (120 atoms): 280 s on 16 vCPUs (AMD EPYC)."]}